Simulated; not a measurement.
{"formula": "CdZn2Te3", "space_group": "Cc", "property": "point defect", "of": {"defect": "Te on Zn's site", "site": ["Zn", "4a", 0.0006, 0.4169, 0.0019]}, "method": {"name": "HSE06 supercell at one k-point, with the atoms held where r²SCAN+rVV10 left them after a search in PBEsol, and corrected for its size", "program": "VASP 6.6.1, with our DFT code for the band gap and the permittivities, and pydefect 0.10.1 for the correction"}, "notes": ["Charges from +4 to −2 were calculated, in a supercell of 48 atoms whose images lie 11.6 Å apart. There, at one mean-value k-point, away from Γ, VASP relaxed 29 defect structures with PBEsol, and then, with r²SCAN+rVV10, the best at each charge that the defect held. A relaxation stops, often at its first step in the second functional, once it is predicted to gain under 4 meV more in the first or 8 meV in the second, and that gain is counted. One that runs out of steps may have up to 50 meV left. The size correction (after Kumagai and Oba) uses a static permittivity of 10.4 to 10.5 by axis. Of two sites it is on the one that is lowest at a charge of +4, by 0.01 eV in PBEsol. Its other charges were started only there, and on another site its levels may differ.", "Only the nearest neighbours are listed, so longer bonds may be left out.", "The remaining notes are on the crystal's structure and ground state.", "The gap in r²SCAN+rVV10 is typically 20 to 30% too narrow, by our tests.", "With spin–orbit coupling a gap in r²SCAN+rVV10 is usually too narrow, so it needn't be nearer the real one than the gap without."], "caution": "Some of these results are doubtful; see the notes after them.", "structure": {"cell": {"a": 7.614, "b": 13.23, "c": 7.596, "beta": 109.18}, "sites": [["Cd", "4a", 0, 0.086, 0], ["Zn", "4a", 0.0006, 0.4169, 0.0019], ["Zn", "4a", 0.0008, 0.2542, 0.5026], ["Te", "4a", 0.1092, 0.4183, 0.3699], ["Te", "4a", 0.133, 0.2598, 0.8716], ["Te", "4a", 0.1357, 0.0927, 0.3904]], "relaxed_in": "r²SCAN+rVV10", "starting_structure": "a calculated one from the Alexandria database"}, "values": {"host_band_gap_eV": 2.01, "stable_charges": [2, 1, 0, -1, -2], "transition_levels": [{"charges": "+2/+1", "above_valence_band_eV": 0.2, "below_conduction_band_eV": 1.82}, {"charges": "+1/0", "above_valence_band_eV": 0.53, "below_conduction_band_eV": 1.48}, {"charges": "0/-1", "above_valence_band_eV": 1.47, "below_conduction_band_eV": 0.54}, {"charges": "-1/-2", "above_valence_band_eV": 1.58, "below_conduction_band_eV": 0.43}]}, "ground_state": {"method": "r²SCAN+rVV10", "program": "our DFT code", "energy_above_hull_meV_per_atom": 5, "magnetic_order": "none"}, "notes_on_the_results": {"notes": ["VASP then ran HSE06 on five of the defect's structures and on the perfect cell, with the atoms held. Those are the states that were stable in r²SCAN or might become so, and the hybrid hasn't tested any other charge. The valence-band top is the perfect cell's highest level, moved by r²SCAN's step from its k-point to the true top, and the gap of 2.0 eV is HSE06's by our DFT code. These values leave out spin–orbit coupling, which narrows the ground state's gap by 0.27 eV.", "As the Fermi level rises through the gap, the defect's charge goes from +2 to +1, then 0, then −1, then −2. (+2/+1) lies 0.20 eV above the valence-band top and 1.82 eV below the conduction-band bottom. (+1/0) lies 0.53 eV above the valence-band top and 1.48 eV below the conduction-band bottom. (0/−1) lies 1.47 eV above the valence-band top and 0.54 eV below the conduction-band bottom. (−1/−2) lies 1.58 eV above the valence-band top and 0.43 eV below the conduction-band bottom.", "Counting from the valence-band top, the study from r²SCAN+rVV10's energies, in the same gap, has (+2/+1) at 0.17 eV; (+1/0) at 0.59 eV; (0/−1) at 1.33 eV; (−1/−2) at 1.57 eV.", "At a charge of +2, it has 4 Te at 2.92 to 2.99 Å, where Zn had 4 Te at 2.64 Å. At a charge of +1, with one unpaired electron and 83% of the atoms' spin on two Te, it has 4 Te at 2.88 to 3.36 Å, where Zn had 4 Te at 2.64 Å, and lies 0.8 Å off the site. At a charge of 0, it has 3 Te at 2.86 to 2.94 Å, where Zn had 4 Te at 2.64 Å (of which 1 Te is now 3.61 Å away), and lies 1.0 Å off the site. At a charge of −1, with one unpaired electron and 54% of the atoms' spin on one Te, it has 3 Te at 2.79 to 3.24 Å and 1 Cd at 3.01 Å, where Zn had 4 Te at 2.64 Å (of which 1 Te is now 3.63 Å away), and lies 1.4 Å off the site, and one Te atom has moved 1.1 Å away from the defect's site. At a charge of −2, it has 2 Te at 2.76 to 3.07 Å and 1 Cd at 2.85 Å, where Zn had 4 Te at 2.64 Å (of which 2 Te are now 3.63 to 3.69 Å away), and lies 1.6 Å off the site, and one Te atom has moved 1.2 Å away from the defect's site.", "That near the valence-band top, and at so high a charge, (+2/+1) may not lie in the gap at all, given the error of the correction for the cell's size.", "The charge −1 is stable by only 0.06 eV, which is within this method's error, so it may not be stable at all."], "on_the_method": {"known_error": "This sort of defect wasn't checked systematically, but donors' levels deeper than 0.1 eV were 0.3 eV from measured ones on average, and anion vacancies' 0.5 eV."}}, "run_times": {"this_property": ["Our DFT code, r²SCAN single point, 2 runs (12 atoms): 14 s (3×3×3 k-mesh) and 1.9 min (5×5×5 k-mesh) on 4 vCPUs.", "Our DFT code, r²SCAN single point with band energies (12 atoms, 3×3×3 k-mesh, bands at 72 k-points): 14 s on 16 vCPUs (AMD EPYC).", "Our DFT code, r²SCAN single point with band energies (12 atoms, 3×3×3 k-mesh, bands at 5 k-points): 17 s on 4 vCPUs (Intel Xeon Platinum 8488C).", "Our DFT code, HSE06 single point (12 atoms, 3×3×3 k-mesh): 80 s on 16 vCPUs (Intel Xeon).", "Our DFT code, r²SCAN single point with band energies (12 atoms, 4×4×4 k-mesh, bands at 4 k-points): 27 s on 4 vCPUs (Intel Xeon Platinum 8488C).", "Our DFT code, r²SCAN DFPT Γ-point phonons, permittivity and Born charges with their ground state (12 atoms, 36 k-points, 135-point k-mesh for the density and further k-points of its own for the field's response): 2.5 min on 16 vCPUs (AMD EPYC).", "pydefect, finite-size charge corrections, 31 runs: 1 to 3 s each on 4 vCPUs (AMD EPYC), summing to 66 s.", "Its runs, timed or not, include those on the perfect crystal, and the semilocal search for the defect's structures."]}}